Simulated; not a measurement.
{"formula": "C12H12CoO6", "space_group": "P2_1/c", "property": "relaxed structure and formation energy", "method": {"name": "r²SCAN+rVV10", "program": "dft", "known_error": "On molecular and organic crystals with hydrogen in our tests, none with a Hubbard U, it put 14 formation energies 0.1 eV per atom below their measured enthalpies, and made volumes 5% too small, on average. Its competing phases and elements may have used one too. Put on one zero, their energies agreed within 0.13 meV per atom in nine of ten, but about one magnetic run in fifty ended in another state."}, "notes": ["DFT took every step of the relaxation. No distortion of lower symmetry was looked for, except any that an order of spins or orbitals brings, so the crystal may be unstable against one.", "The hull is built from a list of measured and predicted phases of these elements, in the same method. Most of those were relaxed by a learned potential and then loosely by DFT, which in a few left the potential's cell as it was.", "In our tests the cohesive energies of 22 transition metals missed by 0.4 eV per atom on average, and a compound carries its elements' errors in proportion.", "The formation energy leaves out zero-point energy, which matters with so much hydrogen.", "An organic compound can lie far above the hull and still keep, since its bonds change only over high barriers.", "The groups are judged by their atoms' distances, and leave out bonds to metals.", "A label such as H1 counts that element's sites, in the structure's order.", "Our list of phases has no other structure of this formula, so none was compared.", "Without a U, the gap in r²SCAN+rVV10 of a compound with moments on an open d shell can be several times too narrow.", "r²SCAN+rVV10 can choose the wrong magnetic order, or give one to a crystal that really has none."], "caution": "Some of these results are doubtful; see the notes after them.", "structure": {"cell": {"a": 12.81, "b": 6.241, "c": 7.226, "beta": 92.92}, "sites": [["Co", "2a", 0, 0, 0], ["H", "4e", 0.0731, 0.1216, 0.6245], ["H", "4e", 0.081, 0.1083, 0.4089], ["H", "4e", 0.2429, 0.0771, 0.1129], ["H", "4e", 0.297, 0.6094, 0.2086], ["H", "4e", 0.3657, 0.2169, 0.4623], ["H", "4e", 0.4592, 0.6549, 0.1498], ["C", "4e", 0.1453, 0.7499, 0.7531], ["C", "4e", 0.2532, 0.7424, 0.6939], ["C", "4e", 0.2941, 0.5618, 0.6264], ["C", "4e", 0.399, 0.535, 0.5641], ["C", "4e", 0.4251, 0.1594, 0.9792], ["C", "4e", 0.4763, 0.6941, 0.5836], ["O", "4e", 0.0764, 0.2084, 0.5131], ["O", "4e", 0.0881, 0.5829, 0.7377], ["O", "4e", 0.114, 0.5747, 0.3181]], "relaxed_in": "r²SCAN+rVV10", "before_relaxation": {"source": "a measured one from the Crystallography Open Database", "space_group": "P2_1/c", "cell": {"a": 12.964, "b": 6.404, "c": 7.359, "beta": 90.56}, "sites": [["Co", "2a", 0, 0, 0], ["H", "4e", 0.067, 0.139, 0.594], ["H", "4e", 0.0843, 0.135, 0.425], ["H", "4e", 0.2492, 0.0577, 0.1159], ["H", "4e", 0.293, 0.6509, 0.2046], ["H", "4e", 0.3763, 0.2449, 0.4541], ["H", "4e", 0.4592, 0.6939, 0.1491], ["C", "4e", 0.1431, 0.7448, 0.7524], ["C", "4e", 0.2515, 0.7312, 0.6935], ["C", "4e", 0.2923, 0.558, 0.6254], ["C", "4e", 0.3988, 0.532, 0.5638], ["C", "4e", 0.4258, 0.152, 0.9729], ["C", "4e", 0.4752, 0.6826, 0.5892], ["O", "4e", 0.0768, 0.2135, 0.5108], ["O", "4e", 0.0838, 0.5875, 0.7346], ["O", "4e", 0.1151, 0.5847, 0.3204]]}}, "values": {"formation_energy_eV_per_atom": -0.455, "energy_above_hull_meV_per_atom": 164, "cohesive_energy_eV_per_atom": 5.06, "band_gap_eV": 1.12, "gap_is_direct": false, "least_direct_gap_eV": 1.14, "density_g_per_cm3": 1.79, "volume_Å3_per_atom": 9.31, "magnetic_order": "ferromagnetic", "kind_of_order_is_decided_in_this_method": false, "net_moment_μB_per_formula_unit": 3.0, "covalent_groups_of_non_metals_per_formula_unit": {"H2O": 2, "C12H8O4": 1}, "dimensions_of_bonding": 3, "is_polar": false, "nearest_neighbours_Å": {"H–O": 0.97, "H–C": 1.08, "C–O": 1.26, "C–C": 1.34, "Co–O": 2.07}, "neighbours": {"Co": "6 O at 2.07 Å [CoO₆ octahedron, angles 83 to 97°]", "H1": "1 O at 0.97 Å, facing 1 O at 1.91 Å (O–H···O 160°)", "H2": "1 O at 0.98 Å, facing 1 O at 1.72 Å (O–H···O 176°)", "H3, H4, H5 and H6": "1 C at 1.08 to 1.09 Å", "C1": "2 O at 1.26 and 1.28 Å (123° apart) and 1 C at 1.47 Å", "C2, C3, C5 and C6": "1 H at 1.08 to 1.09 Å and 2 C at 1.34 to 1.47 Å (C–C–C 121 to 126°)", "C4": "3 C (1 at 1.40, 1 at 1.41 and 1 at 1.45 Å)", "O1": "2 H at 0.97 and 0.98 Å (107° apart) and 1 Co at 2.07 Å", "O2 and O3": "1 C at 1.26 to 1.28 Å and 1 Co at 2.07 Å (C–O–Co 124 to 133°)"}, "lowest_mixture_of_other_formulas": [{"formula": "H2O", "space_group": "R-3", "share_of_atoms": 0.581, "formation_energy_eV_per_atom": -1.067, "structure_is_from": "the Materials Project"}, {"formula": "C", "share_of_atoms": 0.387}, {"formula": "Co", "share_of_atoms": 0.032}], "energy_above_that_mixture_meV_per_atom": 164}, "measured": ["Measured at an unlisted temperature: a = 12.964 Å, b = 6.404 Å, c = 7.359 Å and β = 90.56° (Xu et al., Acta Crystallographica C, 2009; COD 2017212). The relaxed volume is 5.6% smaller. In the measured cell, the relaxed fractional coordinates put every atom but H within 0.09 Å of its measured place, and every H within 0.28 Å. A measured place of H is often rough, above all where it was found with X-rays, which hardly see H and put it too near the atom that it is bonded to."], "notes_on_the_results": {"notes": ["The lowest orders that were compared lie within 1 meV per magnetic atom of each other, so in this method the crystal would order only below about 10 K, if at all, unless other pairs of spins couple more strongly.", "Its volume ends 6% smaller than in the measured structure from which it began.", "Started from a learned potential's guess instead, DFT ends with 12 of the 62 atoms over 0.15 Å from the places that are given, by up to 0.39 Å for H, in a cell that is strained by up to 3%. That is 13 meV higher for all 62 atoms together, though on another k-mesh.", "The formation energy is relative to ferromagnetic fcc Co (lower in r²SCAN+rVV10 than its usual form), H₂ molecules, graphite and O₂ molecules.", "The magnetic order is undecided, since the lowest states are too close to rank with confidence.", "The band gap is indirect, from Γ to a point near k = (0.5, 0.27, 0). Both edges of the gap belong to the minority spin. The least direct gap within one spin lies at the zone-boundary point k = (0.5, 0, 0). Here k is in the reciprocal axes of the conventional cell."]}, "run_times": {"relaxation_and_ground_state": ["The learned potential PET-OMat, first guess at the structure, which DFT may not use (62 atoms): 28 s on 4 vCPUs (AMD EPYC).", "r²SCAN+rVV10 single point, 42 runs: from 8 s (62 atoms, 12 k-points, light settings) to 1.9 min (124 atoms, 36 k-points, spin-polarised) on 16 vCPUs (AMD EPYC), summing to 18 min.", "r²SCAN+rVV10 relaxation, 6 runs (62 atoms): from 17 s (18 k-points, spin-polarised, 2 steps) to 62 s (18 k-points, spin-polarised, 12 steps) on 16 vCPUs (AMD EPYC), summing to 4.0 min.", "r²SCAN+rVV10 single point with band energies, 2 runs (62 atoms, 72 k-points, spin-polarised): 52 s (bands at 25 k-points) and 74 s (bands at 58 k-points) on 16 vCPUs (AMD EPYC).", "Together these used 6.4 vCPU-hours."]}}